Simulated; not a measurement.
{"formula": "V2O5", "space_group": "P2_1/m", "property": "point defect", "of": {"defect": "S on O's site", "site": ["O", "2e", 0.6765, 0.25, 0.0038]}, "method": {"name": "DD-RSH-CAM supercell at one k-point, with the atoms held where r²SCAN+rVV10 left them after a search in PBEsol, and corrected for its size", "program": "VASP 6.6.1, with our DFT code for the band gap and the permittivities, and pydefect 0.10.1 for the correction", "known_error": "This sort of defect wasn't checked systematically, but donors' levels deeper than 0.1 eV were 0.4 eV from measured ones on average, and anion vacancies' 0.2 eV."}, "notes": ["VASP then ran DD-RSH-CAM on six of the defect's structures and on the perfect cell, with the atoms held. Those are the states that were stable in r²SCAN or might become so, and the hybrid hasn't tested any other charge. The valence-band top is the perfect cell's highest level, moved by r²SCAN's step from its k-point to the true top, and the gap of 3.8 eV is DD-RSH-CAM's by our DFT code. DD-RSH-CAM's share of exact exchange falls from 100% at short range to 16% at long range, which is the inverse of the crystal's electronic permittivity, and is half way between at 0.3 Å. Where a band edge is made of d levels whose shell isn't full, DD-RSH-CAM's gap can be far too wide: by 1 to 3 eV in the monoxides from MnO to NiO (Liu et al., 2020, J. Phys.: Condens. Matter 32, 015502). In our tests it is 0.7 eV too wide in TiO₂, whose shell is empty, and in LiCoO₂, whose cobalt has no moment, it is 6.5 eV where HSE06 gives 4.2.", "No charge more positive than +4 was calculated, though it may reach one, so a level may be missing. An electron that might trap itself beside it wasn't sought. Only the nearest neighbours are listed, so longer bonds may be left out.", "The remaining notes are on the crystal's structure and ground state.", "The measured crystal that matches it was made under high pressure, and may be only metastable at normal pressure.", "A real form can lie above another if it is made at high pressure or temperature. DFT can also misrank two forms, as r²SCAN puts rutile above anatase, and hcp Co above bcc.", "The gap in r²SCAN+rVV10 is typically 20 to 30% too narrow, by our tests."], "caution": "Some of these results are doubtful; see the notes after them.", "structure": {"cell": {"a": 6.261, "b": 3.537, "c": 7.043, "beta": 90.46}, "sites": [["V", "2e", 0.1953, 0.25, 0.4002], ["V", "2e", 0.742, 0.25, 0.2181], ["O", "2e", 0.0369, 0.25, 0.1983], ["O", "2e", 0.261, 0.25, 0.6958], ["O", "2e", 0.4397, 0.25, 0.3242], ["O", "2e", 0.6765, 0.25, 0.0038], ["O", "2e", 0.8542, 0.25, 0.5325]], "relaxed_in": "r²SCAN+rVV10", "starting_structure": "a measured one from the Crystallography Open Database"}, "values": {"host_band_gap_eV": 3.8, "stable_charges": [4, 1, 0], "further_charges_may_be_stable": true, "transition_levels": [{"charges": "+4/+1", "above_valence_band_eV": 2.29, "below_conduction_band_eV": 1.51}, {"charges": "+1/0", "above_valence_band_eV": null, "below_conduction_band_eV": null}]}, "ground_state": {"method": "r²SCAN+rVV10", "program": "our DFT code", "energy_above_hull_meV_per_atom": 16, "magnetic_order": "none"}, "notes_on_the_results": {"notes": ["Charges from +4 to −2 were calculated, in a supercell of 84 atoms whose images lie 10.0 Å apart. There, at one mean-value k-point, away from Γ, VASP relaxed 25 defect structures with PBEsol, and then, with r²SCAN+rVV10, the best at each charge that the defect held. A relaxation stops, often at its first step in the second functional, once it is predicted to gain under 4 meV more in the first or 8 meV in the second, and that gain is counted. One that runs out of steps may have up to 50 meV left. The size correction (after Kumagai and Oba) uses a static permittivity of 6 to 48 by axis. Of three sites it is on the one that is lowest at a charge of 0, by 0.89 and 2.06 eV in PBEsol. Its other charges were started only there, and on another site its levels may differ. Of the five sites that O has, only three were calculated.", "As the Fermi level rises through the gap, the defect's charge goes from +4 to +1, then 0. (+4/+1) lies 2.29 eV above the valence-band top and 1.51 eV below the conduction-band bottom. It takes more than one electron at once (negative U), and there the charge +3 lies 1.36 eV higher and +2 lies 1.10 eV higher. (+1/0) isn't settled: at a charge of 0, a further electron may well be held like the one before it, but this method can't show by how much. It isn't known whether the defect can turn negative.", "Counting from the valence-band top, the study from r²SCAN+rVV10's energies, in HSE06's gap of 2.9 eV, has (+4/+2) at 2.08 eV; (+2/+1) at 2.19 eV; (+1/0) at 2.36 eV. That puts (+4/+2) 0.81 eV, (+2/+1) 0.70 eV and (+1/0) 0.53 eV below HSE06's conduction-band bottom.", "At a charge of +1, with one unpaired electron and 65% of the atoms' spin on two V, it has 1 O at 1.61 Å, where O had 1 V at 1.56 Å (of which 1 V is now 2.19 Å away), and lies 0.6 Å off the site, and one O atom has moved 0.7 Å towards the defect's site. At a charge of +4, it has 2 O at 1.52 to 1.58 Å, where O had 1 V at 1.56 Å (of which 1 V is now 2.45 Å away), and lies 0.7 Å off the site, and 2 O atoms have moved 0.9 to 1.0 Å towards the defect's site.", "At a charge of +1, DD-RSH-CAM leaves a force of 6.4 eV/Å, net of any in the perfect cell, on an atom, so that state might gain up to some tenths of an eV by relaxing.", "These further numbers aren't settled. By DD-RSH-CAM's own states, at +4, +3, +2, +1 and 0, (+1/0) lies 0.56 eV inside the conduction band.", "The remaining notes are on the crystal's structure and ground state.", "The crystal lies 16 meV per atom above another structure of this formula, one from our own calculations in space group P4/n."]}, "run_times": {"this_property": ["Our DFT code, r²SCAN DFPT permittivity and Born charges with their ground state (14 atoms, 96 k-points, further k-points of its own for the field's response): 10 s on 16 vCPUs (AMD EPYC).", "Our DFT code, RPA@r²SCAN dielectric matrix at one q-point with its ground state (14 atoms, 4 k-points, 651 empty bands, 150 eV screening cutoff): 14 s on 16 vCPUs (AMD EPYC).", "Our DFT code, DD-RSH-CAM single point (14 atoms, 72 k-points): 51 s on 16 vCPUs (AMD EPYC).", "Our DFT code, DD-RSH-CAM's screened stand-in single point with band energies (14 atoms, 72 k-points, bands at 6 k-points): 1.8 min on 16 vCPUs (AMD EPYC).", "Our DFT code, r²SCAN single point, 2 runs (14 atoms): 8 s (60 k-points) and 17 s (252 k-points) on 4 vCPUs.", "Our DFT code, r²SCAN single point with band energies (14 atoms, 60 k-points, bands at 137 k-points): 7 s on 16 vCPUs (AMD EPYC).", "Our DFT code, r²SCAN single point with band energies, 4 runs (14 atoms): from 6 s (60 k-points, bands at 10 k-points) to 11 s (108 k-points, bands at 4 k-points) on 4 vCPUs, summing to 37 s.", "Our DFT code, HSE06 single point with band energies (14 atoms, 72 k-points, bands at 6 k-points): 93 s on 16 vCPUs (AMD EPYC).", "Our DFT code, r²SCAN DFPT Γ-point phonons, permittivity and Born charges with their ground state (14 atoms, 96 k-points, further k-points of its own for the field's response): 23 s on 16 vCPUs (AMD EPYC).", "pydefect, finite-size charge corrections, 35 runs: 2 to 5 s each on 4 vCPUs, summing to 1.7 min.", "Its runs, timed or not, include those on the perfect crystal, and the semilocal search for the defect's structures."]}}